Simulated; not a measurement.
{"reaction": "CrO2Cl2 + HF → CrO2FCl + HCl", "what": "Exchange of Cl in dichlorodioxochromium with HF, in the gas", "about": "Each species is calculated as one uncharged molecule in vacuum, in its lowest form found, whatever its form in a real solid, liquid or vapour. Molecules are chosen to fill series, and some have never been made.", "series": ["Exchange of Cl in MO2Cl2 with HF, in the gas", "Exchange of Cl in CrO2Cl2 with a co-reactant, in the gas"], "method": {"program": "The DFT code, in Gaussian basis sets, with all electrons and scalar relativity (X2C).", "structures": "Shapes, conformers and spins were searched with the learned potential OrbMol-v2. The lowest few of each spin were then relaxed in PBE0-D3(BJ), which also gave the harmonic vibrations. That used x2c-TZVPPall on C and H, and the energies' basis on other atoms.", "energies": "Single points on those structures, each with a search for lower electronic states, in x2c-TZVPPall (quadruple zeta from K on) with added diffuse functions, and with no counterpoise correction. Open shells are unrestricted, and so is a singlet where that lowers it. Each species has the spin that is lowest in ωB97M-V, which is the main method. ωB97M(2) is a double hybrid.", "CCSD(T)": "On restricted Hartree–Fock orbitals, in x2c-TZVPPall, plus MP2's change on going to x2c-QZVPPall with added diffuse functions. Hf to Hg instead have cc-pwCVTZ-PP and cc-pwCVQZ-PP, with core potentials. The valence is correlated, with any shells just under it, and the rest is frozen. It isn't extrapolated to a complete basis.", "thermal_terms": "An ideal gas at 1 bar, of rigid rotors with PBE0-D3(BJ)'s unscaled harmonic vibrations. The entropy of modes under about 100 cm⁻¹ is damped by Grimme's formula. Only one conformer counts, so entropies and free energies of floppy molecules are rough. All the methods share these terms, and the spin–orbit shift.", "charges_and_bond_orders": "Intrinsic charges and spin populations come from the DFT code's own form of intrinsic atomic orbitals, and bond orders are Wiberg–Mayer indices in similar orbitals.", "spin_orbit_coupling": "Only degenerate radicals' first-order lowering is counted, from their PBE0 orbitals, or for a free atom from the DFT code's built-in PBE atom."}, "check_against_measurements": "This reaction counts as unchecked, as the check had too few cases like it. On 30 measured exchange enthalpies (nearly all the mean, per ligand, of replacing all of a centre's halides, methyls or hydrides with HF or water), ωB97M-V is off by a mean of 5 kJ/mol (11%), and passes the marks that were set beforehand.", "check_of_the_search": "Of 139 random reactions that were searched again, with 2.5 times the effort and other random starts, 0 of 263 species and 2 of 32 saddles came out over 4 kJ/mol lower. The largest fall in a barrier was 41 kJ/mol (13%). The reaction enthalpies moved by a mean of 0.1 kJ/mol (0.04%). That leaves out 1 whose repeat hadn't ended.", "doubts": ["Some of these results are doubtful; see the notes after them."], "products_less_reactants": {"enthalpy_at_298_K_kJ_per_mol": {"ωB97M-V": 3.6, "PBE0-D3(BJ)": 10.9, "r²SCAN-D4": 1.0, "ωB97M(2)": 16.1, "CCSD(T)": 14.0}, "agreement": "The 5 values leave its sign open, as at least one is within 4 kJ/mol of zero. They span 15 kJ/mol.", "its_parts_kJ_per_mol": {"ωB97M-V electronic energy": 8.7, "spin–orbit shift": 0.0, "PBE0-D3(BJ) zero-point energy": -4.1, "heating to 298 K": -0.9}, "PBE0-D3(BJ)_entropy_at_298_K_J_per_mol_K": 7, "ωB97M-V_Gibbs_energy_at_1_bar_kJ_per_mol": {"298 K": 1, "500 K": 0, "700 K": -1}, "D3(BJ)_dispersion's_part_of_PBE0's_value_kJ_per_mol": 3.8}, "barrier": {"path": "One step, in the reactant's spin, in which one molecule of the co-reactant binds to the centre, and passes a hydrogen to the leaving ligand's donor atom. No other mechanism was searched, and one may be faster. Any complex of the two reactants isn't calculated here. Where a Lewis acid meets a base such as NH3 or H2O, the barrier from their complex can be higher by 100 kJ/mol or more.", "search": "It's the lowest found in 16 tries with the learned potential OrbMol-v2, refined in PBE0-D3(BJ). It was followed downhill to both sides in PBE0-D3(BJ) too.", "check_against_measurements": "This kind of step is unchecked, as the check had no such case. A check on 9 measured activation energies (of β-hydride elimination from alkyls of B, Al and Ga, and of the decay of SiH4, Si2H6 and GeH4) missed its marks, as only 5 gave a saddle in PBE0. With ωB97M-V added for such saddles, 9 of the same cases give one, and ωB97M-V is off by a mean of 10 kJ/mol (6.3%), and most on Si2H6, whose saddle lies under its products. Its changes between like molecules are 83% off, and too few are clear for a verdict.", "from_the_separate_reactants_to_the_saddle_without_tunnelling": {"enthalpy_at_298_K_kJ_per_mol": {"ωB97M-V": 70.6, "PBE0-D3(BJ)": 69.7, "r²SCAN-D4": 54.3, "ωB97M(2)": 60.2, "CCSD(T)": 71.0}, "agreement": "The 5 values agree on its sign. They span 17 kJ/mol, or 24% of ωB97M-V's.", "its_parts_kJ_per_mol": {"ωB97M-V electronic energy": 80.2, "spin–orbit shift": 0.0, "PBE0-D3(BJ) zero-point energy": -4.5, "heating to 298 K": -5.1}, "PBE0-D3(BJ)_entropy_at_298_K_J_per_mol_K": -142, "ωB97M-V_Gibbs_energy_at_1_bar_kJ_per_mol": {"298 K": 113, "500 K": 142, "700 K": 172}, "D3(BJ)_dispersion's_part_of_PBE0's_value_kJ_per_mol": -4.4}, "saddle_in_PBE0-D3(BJ)": {"imaginary_wavenumber_cm⁻¹": 556, "breaking": [{"bond": "F–H", "length_Å": 1.256, "order": 0.28}, {"bond": "Cr–Cl", "length_Å": 2.543, "order": 0.34}], "forming": [{"bond": "Cl–H", "length_Å": 1.444, "order": 0.6}, {"bond": "Cr–F", "length_Å": 1.903, "order": 0.36}], "moving_hydrogen's_intrinsic_charge_e": 0.32, "centre's_intrinsic_charge_e": 1.39, "atoms_Å": "Cr 0.000 0.000 0.000; O 0.584 -0.909 -1.087; O -1.462 0.304 -0.346; Cl -0.140 -1.274 1.699; Cl 0.734 2.045 -1.321; F 1.073 1.164 1.055; H 1.157 1.918 0.054"}}, "rates": {"method": "Transition-state theory for this one path, with no tunnelling or recrossing, for a free precursor molecule in 100 Pa of the co-reactant. It's capped where the step or its reverse would outrun the collisions of hard spheres 5 Å across. Where the two bind by over about 90 kJ/mol, most of the precursor can be held as their complex, and reacts more slowly than this. It's the forward rate alone, in the high-pressure limit, so a small molecule at a reactor's pressure can be far slower, and a surface far faster. The rates aren't checked against measurements, and an error of 10 kJ/mol changes one 8-fold at 300 °C. The methods share their entropies, whose error can be tenfold too, and isn't in the spread.", "200 °C": {"log10_of_the_rate_per_s": {"ωB97M-V": -5.3, "PBE0-D3(BJ)": -5.2, "r²SCAN-D4": -3.5, "ωB97M(2)": -4.1, "CCSD(T)": -5.3}, "spread_across_methods_in_powers_of_ten": 1.8, "in_ωB97M-V": {"set_by": "the saddle", "ΔH_kJ_per_mol": 70, "log10_of_the_prefactor_of_exp(−ΔH/RT)_per_s": 2.4}}, "300 °C": {"log10_of_the_rate_per_s": {"ωB97M-V": -3.9, "PBE0-D3(BJ)": -3.8, "r²SCAN-D4": -2.4, "ωB97M(2)": -2.9, "CCSD(T)": -3.9}, "spread_across_methods_in_powers_of_ten": 1.5, "in_ωB97M-V": {"set_by": "the saddle", "ΔH_kJ_per_mol": 70, "log10_of_the_prefactor_of_exp(−ΔH/RT)_per_s": 2.5}}, "400 °C": {"log10_of_the_rate_per_s": {"ωB97M-V": -2.9, "PBE0-D3(BJ)": -2.8, "r²SCAN-D4": -1.6, "ωB97M(2)": -2.1, "CCSD(T)": -2.9}, "spread_across_methods_in_powers_of_ten": 1.3, "in_ωB97M-V": {"set_by": "the saddle", "ΔH_kJ_per_mol": 70, "log10_of_the_prefactor_of_exp(−ΔH/RT)_per_s": 2.6}}}, "species": [{"species": "CrO2Cl2", "name": "dichlorodioxochromium", "formula": "Cl2CrO2", "spin": "singlet", "starts_relaxed": {"by the learned potential": 16, "by DFT, until clearly higher": 3}, "in_PBE0-D3(BJ)": {"bonds_to_the_centre": [{"ligand": "O", "count": 2, "distances_Å": {"Cr–O": 1.536}, "bond_order": 1.91, "relaxed_force_constant_N_per_m": 905, "ligand's_intrinsic_charge_e": -0.37}, {"ligand": "Cl", "count": 2, "distances_Å": {"Cr–Cl": 2.102}, "bond_order": 0.87, "relaxed_force_constant_N_per_m": 286, "ligand's_intrinsic_charge_e": -0.28}], "angles_degrees": {"Cl–Cr–Cl": [111], "Cl–Cr–O": [109], "O–Cr–O": [109]}, "centre's_charge_e": {"intrinsic": 1.3, "Bader": 2.01}, "dipole_moment_D": 0.69, "highest_filled_level_eV": -9.8, "orbital_gap_eV": 4.83, "zero_point_energy_kJ_per_mol": 27.3, "entropy_at_298_K_J_per_mol_K": 326, "strongest_harmonic_infrared_bands_[cm⁻¹,km/mol]": [[380, 7], [502, 15], [525, 136], [1132, 271]], "atoms_Å": "Cr 0.000 0.000 0.000; O -0.193 -1.102 -1.053; O -1.359 0.654 0.291; Cl 0.749 -0.856 1.768; Cl 1.319 1.454 -0.753"}}, {"species": "HF", "name": "hydrogen fluoride", "formula": "HF", "smiles": "F", "spin": "singlet"}, {"species": "CrO2FCl", "name": "chlorofluorodioxochromium", "formula": "ClCrFO2", "spin": "singlet", "starts_relaxed": {"by the learned potential": 16, "by DFT, until clearly higher": 3}, "in_PBE0-D3(BJ)": {"bonds_to_the_centre": [{"ligand": "O", "count": 2, "distances_Å": {"Cr–O": 1.536}, "bond_order": 1.92, "relaxed_force_constant_N_per_m": 916, "ligand's_intrinsic_charge_e": -0.37}, {"ligand": "F", "count": 1, "distances_Å": {"Cr–F": 1.7}, "bond_order": 0.72, "relaxed_force_constant_N_per_m": 499, "ligand's_intrinsic_charge_e": -0.44}, {"ligand": "Cl", "count": 1, "distances_Å": {"Cr–Cl": 2.102}, "bond_order": 0.88, "relaxed_force_constant_N_per_m": 290, "ligand's_intrinsic_charge_e": -0.28}], "angles_degrees": {"Cl–Cr–F": [110], "Cl–Cr–O": [109], "F–Cr–O": [110], "O–Cr–O": [108]}, "centre's_charge_e": {"intrinsic": 1.47, "Bader": 2.15}, "dipole_moment_D": 0.63, "highest_filled_level_eV": -9.97, "orbital_gap_eV": 5.04, "zero_point_energy_kJ_per_mol": 30.0, "entropy_at_298_K_J_per_mol_K": 320, "strongest_harmonic_infrared_bands_[cm⁻¹,km/mol]": [[298, 4], [411, 10], [520, 61], [788, 142], [1140, 295]], "atoms_Å": "Cr 0.000 0.000 0.000; O 0.354 -1.494 -0.046; O -0.003 0.543 -1.436; F 1.131 0.845 0.947; Cl -1.931 0.209 0.803"}}, {"species": "HCl", "name": "hydrogen chloride", "formula": "HCl", "smiles": "Cl", "spin": "singlet"}], "notes_on_the_results": {"doubts": ["The DFT code warned of CrO2Cl2 in CCSD(T) (failed full ci check), so that method's value is less sure."]}, "run_times": ["search over shapes, conformers and spins, with the learned potential OrbMol-v2, 4 runs (2 to 5 atoms): 9 to 28 s each on 4 vCPUs (AMD EPYC).", "PBE0-D3(BJ) relaxations and vibrations, in the DFT code, 4 runs (2 to 5 atoms): 4 to 214 s each on 4 vCPUs (AMD EPYC).", "single points in four functionals, with PBE0's charges and bond orders, in the DFT code, 5 runs (2 to 7 atoms): 8 to 89 s each on 4 vCPUs (AMD EPYC).", "CCSD(T) in a triple-zeta basis, and MP2 in a quadruple-zeta one, in the DFT code, 2 runs (5 atoms): 77 to 102 s each on 8 vCPUs (AMD EPYC).", "CCSD(T) in a triple-zeta basis, and MP2 in a quadruple-zeta one, in the DFT code, 2 runs (2 atoms): 3 s each on 4 vCPUs (AMD EPYC).", "search for the saddle point, with the learned potential OrbMol-v2 (7 atoms): 66 s on 4 vCPUs (AMD EPYC).", "PBE0-D3(BJ) saddle search and vibrations, in the DFT code (7 atoms): 527 s on 4 vCPUs (AMD EPYC).", "CCSD(T) in a triple-zeta basis, and MP2 in a quadruple-zeta one, in the DFT code (7 atoms): 98 s on 16 vCPUs (AMD EPYC)."]}